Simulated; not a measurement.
{"property": "XPS core-level shifts at a defect", "host": "rock-salt MgO", "formula": "MgO", "space_group": "Fm-3m", "defect": "Li on a site of Mg next to an interstitial H", "symbol": "Li_Mg–H_i(0)", "charge": 0, "series": ["Core-level shifts of Li in rock-salt MgO", "Core-level shifts of the host's atoms around a guest on a site of Mg next to an interstitial H in rock-salt MgO"], "method": "Every value is calculated by DFT, and not measured, in the plane-wave PAW program VASP 6.6.1. The cell has 160 sites, on a lattice from r²SCAN in our DFT code, with one mean-value k-point, a cutoff of 410 eV and the PAW files H, Li_GW, Mg_GW and O. The start is the lowest state of this charge in an earlier search of many sites, shapes and spins, in r²SCAN and HSE06. Its relaxation is in the meta-GGA r²SCAN, as a closed shell. That state's bonds, charges and core levels are used to choose at most three atoms, within 5.5 Å of the defect. On that structure, r²SCAN, the screened hybrid HSE06 and the GGA PBEsol give each one's binding energy as the difference of two total energies (ΔSCF), without and with a whole core hole. Its electron leaves the cell, the valence electrons relax, and the atoms and the other core electrons are held. The hole has no spin, and there is no spin–orbit coupling. Such an energy holds a constant of the PAW file, so only its shift is given, from a reference in the same supercell. Our own code aligns each cell with the perfect one by its far atoms' core levels, and takes out the potential of a charged defect's images, as Kumagai and Oba's point charges (Phys. Rev. B 89, 195205) in the crystal's calculated static permittivity. Bader charges are from critic2, with the smooth valence density summed in the whole density's basins, so they can differ from all-electron ones. The warm-ups start from neutral atoms' density, which in a charged cell draws a harmless warning from VASP's mixer (BRMIX).", "definitions": "A positive shift is to a higher binding energy. It's that between two peaks of one sample, with one Fermi level, in the limit of few defects. A defect that moves the Fermi level also moves all the peaks together, which isn't counted. A charged defect's own potential is counted, with no screening by free carriers or by a nearby defect of the other sign. The initial-state part is from the Kohn–Sham core level in the ground state, and the screening part is the rest, which is negative where the electrons screen the hole better than at the reference. The final state is the one that an SCF with a closed shell reached, and there are no satellites, widths or intensities. Few atoms lie beside a dilute defect, so a shift doesn't show that its peak could be seen. A small v is a vacancy.", "lab_check": "This method missed its lab check, whose mark was a mean miss of 25%. On 36 shifts of a host's atom with one or two known bonds changed, r²SCAN's mean miss was 0.63 eV, or 56% of the measured shifts' mean size (59% in HSE06 and 52% in PBEsol). Of the 34 that were measured at 0.3 eV or more, it gave 33 the right sign and 1 almost no shift, but it gave the smaller shift of Si–H in silicon the wrong sign. All are lines of O, C, Si, Ge or As, so no metal's line was checked, and none was measured at a lone defect in a bulk crystal. They are of the same bond at a surface, at an interface or in a film, where its strain, screening and charge differ. Our shift was too large in 13 of the 14 where our defect was charged (mostly O–H), and too small in 15 of the 22 where it was neutral. On 6 shifts between two forms of a guest, mostly in heavily doped or implanted samples, r²SCAN's mean miss was 2.55 eV (89%), with every sign right. Most of that miss is from two shifts in SiO₂ between forms of opposite charge, which it made about 2.5 times too large.", "known_error": "In our tests in r²SCAN, a cell about twice as large moved 35 shifts at 16 charged defects by a mean 0.02 eV (1.5% of their mean size) and at most 0.08, and 12 shifts at 6 neutral ones by a mean 0.04 eV (6%) and at most 0.15, at a deep defect in silicon. A cutoff of 600 eV with harder PAW files for the light elements moved 20 shifts by a mean 0.01 eV (0.7%). Like atoms' core levels in the perfect cells differ by up to 0.04 eV, and mostly by under 0.01, so a shift of under 0.1 eV means little. Searching 61 defects again, with three times the random moves, found a lower state at 7 of their 183 stable charges (4%).", "notes": ["H has no core level.", "In our test on one pair of gas molecules, the frozen core of this PAW file for Mg made the Mg 2p shift 13% larger than all-electron ΔSCF's in PySCF."], "lines": [{"line": "Li 1s", "atom": "Li1", "which": "the defect's own Li", "neighbours_in_r²SCAN": "1 H at 1.74 Å and 5 O at 1.85 to 2.31 Å", "Bader_charge_in_r²SCAN_e": 0.84, "against": "the line of Li_Mg(-1) in the same crystal", "shift_eV": {"r²SCAN": 0.56, "HSE06": 0.54, "PBEsol": 0.55}, "agreement_between_methods": "The three methods agree on the sign. They span 0.02 eV, or 4% of their mean size.", "parts_in_r²SCAN_eV": {"initial_state": 0.75, "screening": -0.19}, "alignment_and_images_included_in_r²SCAN_eV": 0.38, "reference_sites_in_r²SCAN": [{"neighbours": "6 O at 2.16 Å", "Bader_charge_e": 0.86}]}, {"line": "O 1s", "atom": "O3", "which": "an O that is bonded to H, and is on or near a site of its own, 1.0 Å from the nearest part of the defect", "neighbours_in_r²SCAN": "1 H at 0.98 Å, 5 Mg at 2.14 to 2.24 Å and 1 Li at 2.48 Å", "Bader_charge_in_r²SCAN_e": -1.51, "against": "the line of O in the perfect crystal", "shift_eV": {"r²SCAN": 2.59, "HSE06": 2.61, "PBEsol": 2.38}, "agreement_between_methods": "The three methods agree on the sign. They span 0.23 eV, or 9% of their mean size.", "parts_in_r²SCAN_eV": {"initial_state": 2.19, "screening": 0.4}, "alignment_and_images_included_in_r²SCAN_eV": -0.04, "reference_sites_in_r²SCAN": [{"neighbours": "6 Mg at 2.10 Å", "Bader_charge_e": -1.67}]}, {"line": "Mg 2p", "atom": "Mg5", "which": "the Mg whose bonds the defect changes most, or one of several such, which is on or near a site of its own, 2.0 Å from the nearest part of the defect", "neighbours_in_r²SCAN": "1 H at 1.99 Å and 6 O at 1.99 to 2.24 Å", "Bader_charge_in_r²SCAN_e": 1.66, "against": "the line of Mg in the perfect crystal", "shift_eV": {"r²SCAN": 0.25, "HSE06": 0.24, "PBEsol": 0.23}, "agreement_between_methods": "The three methods agree on the sign. They span 0.02 eV, or 8% of their mean size.", "parts_in_r²SCAN_eV": {"initial_state": 0.28, "screening": -0.03}, "alignment_and_images_included_in_r²SCAN_eV": -0.04, "reference_sites_in_r²SCAN": [{"neighbours": "6 O at 2.10 Å", "Bader_charge_e": 1.67}]}], "structure_in_r²SCAN": {"shape": "One Li lies 0.39 Å from a 6-fold site of Mg, with 1 H at 1.74 Å and 5 O at 1.85 to 2.31 Å. One H lies between the sites, with 1 O at 0.98 Å. Those two atoms are 1.74 Å apart.", "largest_force_eV_per_Å": 0.03, "triplet_above_the_closed_shell_at_this_structure_and_k_point_eV": 6.13, "nearest_and_most_shifted_atoms": {"columns": "atom, x, y and z (Å from the defect's middle), Bader charge (e), and initial-state shift (eV; Li 1s, Mg 2p and O 1s) from its own site in the perfect crystal, or for one of the defect's own atoms from its reference", "rows": ["Li1 0.323 0.807 -0.013 +0.84 +0.75", "H2 -0.322 -0.807 0.013 +0.59 –", "O3 0.137 -1.670 -0.001 -1.51 +2.19", "O4 0.163 2.655 -0.004 -1.65 -0.30", "Mg5 -2.103 -1.694 -0.002 +1.66 +0.28", "O6 2.300 0.471 -0.002 -1.66 -0.27", "O7 -1.946 0.390 -0.002 -1.64 -0.06", "O8 0.160 0.451 -2.137 -1.66 -0.28", "O9 0.159 0.449 2.133 -1.66 -0.28", "Mg10 0.156 -1.629 2.169 +1.67 +0.20", "Mg11 0.156 -1.627 -2.169 +1.67 +0.20", "Mg12 2.258 2.574 -0.003 +1.67 -0.07", "Mg13 0.153 2.555 -2.093 +1.67 -0.06", "Mg14 0.152 2.552 2.086 +1.67 -0.06", "Mg15 2.298 -1.601 -0.001 +1.67 +0.20", "O16 -1.948 -1.656 2.085 -1.67 +0.09", "Mg17 0.133 -3.808 0.000 +1.67 +0.32"]}, "references": {"Li_Mg(-1)": "One Li lies on a 6-fold site of Mg, with 6 O at 2.16 Å."}, "primitive_cell_Å": ["2.1019 -2.1019 0.0000", "-2.1019 0.0000 -2.1019", "2.1019 2.1019 0.0000"], "supercell_matrix": [[1, 4, 5], [-1, -2, 3], [3, -2, -1]], "nearest_image_Å": 12.6}, "run_times": ["r²SCAN relaxation in VASP, with core levels and a triplet's single point, 2 runs (160 to 161 atoms): 426 to 442 s each on 16 vCPUs (AMD EPYC, Intel Xeon).", "r²SCAN relaxation of the perfect cell in VASP, with core levels and Bader charges (160 atoms): 262 s on 16 vCPUs (AMD EPYC).", "r²SCAN single point in VASP, and its Bader charges in critic2, 3 runs (160 to 161 atoms): 197 to 300 s each on 16 vCPUs (AMD EPYC, Intel Xeon).", "r²SCAN single points without a core hole and with each, in VASP, from a semilocal warm-up, 4 runs (160 to 161 atoms): 244 to 684 s each on 16 vCPUs (AMD EPYC).", "HSE06 single point without a core hole, in VASP, from a semilocal warm-up, 3 runs (160 to 161 atoms): 462 to 660 s each on 16 vCPUs (AMD EPYC).", "HSE06 single point with a core hole, in VASP, from a semilocal warm-up, 6 runs (160 to 161 atoms): 397 to 805 s each on 16 vCPUs (AMD EPYC, Intel Xeon).", "PBEsol single points without a core hole and with each, in VASP, from a semilocal warm-up, 4 runs (160 to 161 atoms): 115 to 300 s each on 16 vCPUs (AMD EPYC).", "PBEsol single point without a core hole, in VASP, from a semilocal warm-up (160 atoms): 59 s on 16 vCPUs (AMD EPYC)."]}